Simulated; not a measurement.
{"material": "HfO2 with Sr on 3.12% of the cation sites and compensating vacancies on 1.56% of the O sites, as a (001) film at -3% biaxial strain", "wanted": "its permittivity, stiffness and piezoelectric constants", "series": ["Fluorite oxides with 1 Sr on cation sites and 1 anion vacancy, in a cell of 32 formula units, as a (001) film at -3% strain: the host changes", "HfO2 with 1 Sr on cation sites and 1 anion vacancy, in a cell of 32 formula units, as a (001) film: the strain changes", "HfO2 with 1 X on cation sites and 1 anion vacancy, in a cell of 32 formula units, as a (001) film at -3% strain: the element X changes"], "method": "Plane-wave PAW DFT in our DFT code, at 0 K, in a neutral periodic cell of 32 formula units, Hf31SrO63, with a smooth cutoff centred at 570 eV (510 in HSE06). Structures were searched with the learned potential PET-MAD, and relaxed on the forces of r²SCAN+rVV10. The cations are in one fixed quasi-random arrangement. Vacancies and guest anions are on the lowest sites that a search of each stress-free phase found. The search for the tetragonal phase leans against forms in which Hf and Zr lose their eighth bond, so such a form can lie lower. The film is a bulk cell with no surfaces, whose plane is held at this strain from the same composition's stress-free polar phase (positive is tensile). It can stretch and shear out of that plane. The other phases are clamped to that plane, each in the lowest of the orientations that fit it best. One that wasn't found may last in an orientation that fits less well. Values in r²SCAN, PBEsol and LDA are each relaxed again in that functional, on its own lattice. Gaps are between the last filled and the first empty level on four k-points that include Γ, after a search for lower electronic states, and HSE06's are on the r²SCAN+rVV10 structures. Optical permittivities and Born charges are by perturbation theory, on k-points that our DFT code refines. The ions' harmonic response, the stiffness and the Berry phases are by finite differences on the k-point (¼, ¼, ¼).", "definitions": "Permittivities are relative and at fixed strain, stiffnesses are at fixed field, and piezoelectric constants are the proper ones. All are those of one domain, with no part from moving walls, hopping defects or a change of phase. Axes 1, 2 and 3 are x, y and z, which lie along or near each cell's a, b and c. In the polar phase a is the long axis, and c points along the polarisation as counted from the fluorite structure. The tetragonal phase has a cell like the fluorite's, and its fourfold axis is that of its largest shift, which is usually a. d33f is along the normal of the film, with the plane across it clamped. A mean is a third of the trace. Stiffnesses are the slopes of the stress in the strained state, and C13 is that of σ3. The effective polar frequency is that at which one vibration with all the Born charges' strength would give the ions' part of the permittivity. The shifts are means along axis 3, for a field or a strain along it, and linearity is tested only there. Coordinations are Hoppe's effective ones.", "known_errors": ["Mean errors of r²SCAN+rVV10 against measurements at room temperature, with marks that were set beforehand: monoclinic and polar fluorites' static permittivity, 17% on 4 values (mark 25%); bulk yttria-stabilised zirconia's static permittivity, 21% on 4 values (mark 20%) and 44% on 1 change with doping, which misses; doped tetragonal and cubic films' static permittivity, 41% on 6 values (mark 25%), which misses; yttria-stabilised zirconia's optical permittivity, 9% on 1 value (mark 10%).", "For HfO2 and its alloys alone, the sizes were off by these amounts: static permittivity −31 to +145% (8 values).", "For ZrO2 and its alloys alone, the sizes were off by these amounts: static permittivity −11 to +27% (6 values); optical permittivity +9% (1 value).", "Laboratories differ by up to about half on these permittivities. Stiffnesses, piezoelectric constants, strained films and uncompensated vacancies weren't checked against measurements.", "Against denser k-meshes, in one or two doped cells, the semilocal permittivities, stiffnesses and e33 moved by 0.2% at most, and the shears' e by under 2%, but the one k-point splits tetragonal HfO2's two equal principal values by up to 6%.", "In 16 polar cells VASP, along our DFT code's patterns of shifts, differed on average by 2.9% in the ions' part of ε33, 3.7% in e33 and 0.6% in C33.", "In 3 doped hafnias, the standard deviation between two or three quasi-random arrangements was 0 to 2% in the monoclinic phase's mean static permittivity, 1 to 5% in the polar one's, 18 to 39% in the tetragonal one's and 7 to 43% in e33.", "In 5 doped zirconias, the standard deviation between two or three quasi-random arrangements was 0 to 1% in the monoclinic phase's mean static permittivity, 1 to 10% in the polar one's, 2 to 7% in the tetragonal one's and 3 to 32% in e33."], "doubts": ["Some of these results are doubtful; see the notes after them."], "phases": {"polar orthorhombic (Pca2₁)": {"mean_static_permittivity": {"r²SCAN+rVV10": 19.3, "r²SCAN": 19.6, "PBEsol": 20.4, "LDA": 19.6}, "static_permittivity_normal_to_the_film": {"r²SCAN+rVV10": 21.3, "r²SCAN": 21.6, "PBEsol": 22.1, "LDA": 21.2}, "static_permittivity_11_22_33": {"r²SCAN+rVV10": [17.1, 19.4, 21.3], "r²SCAN": [17.5, 19.9, 21.6], "PBEsol": [18.1, 21.0, 22.1], "LDA": [17.4, 20.3, 21.2]}, "mean_optical_permittivity": {"r²SCAN+rVV10": 4.71, "r²SCAN": 4.69, "PBEsol": 5.11, "LDA": 5.14}, "e33_C_per_m2": {"r²SCAN+rVV10": -0.62, "r²SCAN": -0.41, "PBEsol": -0.53, "LDA": -0.77}, "e31_C_per_m2": {"r²SCAN+rVV10": -0.64, "r²SCAN": -0.7, "PBEsol": -0.59, "LDA": -0.51}, "e32_C_per_m2": {"r²SCAN+rVV10": -1.74, "r²SCAN": -1.66, "PBEsol": -1.65, "LDA": -1.69}, "e15_C_per_m2": {"r²SCAN+rVV10": 0.02, "r²SCAN": 0.0, "PBEsol": 0.04, "LDA": 0.08}, "e24_C_per_m2": {"r²SCAN+rVV10": 0.73, "r²SCAN": 0.73, "PBEsol": 0.78, "LDA": 0.81}, "d33f_pm_per_V": {"r²SCAN+rVV10": -1.45, "r²SCAN": -0.96, "PBEsol": -1.3, "LDA": -1.8}, "C11_C22_C33_GPa": {"r²SCAN+rVV10": [478, 388, 428], "r²SCAN": [469, 392, 430], "PBEsol": [455, 372, 412], "LDA": [482, 387, 430]}, "C23_C13_C12_GPa": {"r²SCAN+rVV10": [155, 152, 215], "r²SCAN": [155, 147, 209], "PBEsol": [151, 149, 208], "LDA": [159, 164, 225]}, "C44_C55_C66_GPa": {"r²SCAN+rVV10": [101, 106, 150], "r²SCAN": [99, 102, 147], "PBEsol": [93, 99, 141], "LDA": [97, 106, 149]}, "gap_eV": {"r²SCAN+rVV10": 4.29, "r²SCAN": 4.34, "PBEsol": 3.76, "LDA": 3.71, "HSE06": 5.41}, "lattice_constants_A": {"r²SCAN+rVV10": [5.086, 4.872, 5.172], "r²SCAN": [5.101, 4.884, 5.185], "PBEsol": [5.083, 4.872, 5.173], "LDA": [5.037, 4.833, 5.131]}, "what_explains_them_in_r²SCAN+rVV10": {"angles_deg": [90.0, 90.1, 90.0], "volume_per_cation_site_A3": 32.04, "density_g_per_cm3": 10.737, "by_element": {"Sr": {"coordination": 6.1, "bond_A": 2.414, "bader_charge_e": 1.58, "mean_born_charge_e": 2.69, "shift_against_O_pm_per_MV_per_cm": 0.8, "shift_against_O_pm_per_percent_of_strain": -1.88}, "Hf": {"coordination": 6.7, "bond_A": 2.105, "bader_charge_e": 2.72, "mean_born_charge_e": 5.18, "shift_against_O_pm_per_MV_per_cm": 0.67, "shift_against_O_pm_per_percent_of_strain": -0.64}, "O": {"coordination": 3.4, "bond_A": 2.104, "bader_charge_e": -1.36, "mean_born_charge_e": -2.59}}, "mean_stress_in_the_plane_GPa": -15.3, "anions'_mean_polar_shift_A": 0.304, "vacancies'_and_guest_anions'_sites": [{"what": "anion vacancy", "bonded_sites": ["Hf", "Hf", "Sr"], "nearest_dopant_A": 2.0}], "effective_polar_frequency_per_cm": 331, "ions'_part_of_the_permittivity_33": {"linear": 16.6, "between fields of ±1 MV/cm": 16.6}, "with_the_ions_clamped": {"e33_C_per_m2": 0.63, "C33_GPa": 465}, "ions'_part_of_e33_C_per_m2": {"linear": -1.25, "between strains of ±0.5%": -1.25}}}, "tetragonal (P4₂/nmc)": {"orientation": "It has its fourfold axis along the film's normal.", "mean_static_permittivity": {"r²SCAN+rVV10": 26.2, "r²SCAN": 36.6, "PBEsol": 38.0, "LDA": 30.5}, "static_permittivity_normal_to_the_film": {"r²SCAN+rVV10": 26.5, "r²SCAN": 26.1, "PBEsol": 30.7, "LDA": 34.7}, "static_permittivity's_principal_values": {"r²SCAN+rVV10": [22.5, 26.9, 29.0], "r²SCAN": [22.7, 29.1, 58.0], "PBEsol": [24.5, 30.2, 59.3], "LDA": [23.1, 30.9, 37.4]}, "mean_optical_permittivity": {"r²SCAN+rVV10": 4.7, "r²SCAN": 4.67, "PBEsol": 5.1, "LDA": 5.13}, "gap_eV": {"r²SCAN+rVV10": 4.66, "r²SCAN": 4.66, "PBEsol": 4.09, "LDA": 4.06, "HSE06": 5.83}, "lattice_constants_A": {"r²SCAN+rVV10": [5.086, 4.872, 5.249], "r²SCAN": [5.101, 4.884, 5.272], "PBEsol": [5.083, 4.872, 5.245], "LDA": [5.037, 4.833, 5.19]}, "share_of_Hf_and_Zr_with_eight_bonds_of_those_that_vacancies_allow": {"r²SCAN+rVV10": 0.26, "r²SCAN": 0.37, "PBEsol": 0.44, "LDA": 0.37}, "what_explains_them_in_r²SCAN+rVV10": {"angles_deg": [91.2, 90.0, 90.0], "volume_per_cation_site_A3": 32.5, "density_g_per_cm3": 10.582, "by_element": {"Sr": {"coordination": 7.9, "bond_A": 2.504, "bader_charge_e": 1.59, "mean_born_charge_e": 2.62, "shift_against_O_pm_per_MV_per_cm": 0.94}, "Hf": {"coordination": 6.6, "bond_A": 2.114, "bader_charge_e": 2.72, "mean_born_charge_e": 5.2, "shift_against_O_pm_per_MV_per_cm": 0.9}, "O": {"coordination": 3.4, "bond_A": 2.116, "bader_charge_e": -1.36, "mean_born_charge_e": -2.6}}, "mean_stress_in_the_plane_GPa": -10.7, "anions'_mean_tetragonal_shift_along_a_b_c_A": [0.0, 0.02, 0.24], "vacancies'_and_guest_anions'_sites": [{"what": "anion vacancy", "bonded_sites": ["Hf", "Hf", "Hf", "Sr"], "nearest_dopant_A": 2.1}], "effective_polar_frequency_per_cm": 270, "ions'_part_of_the_permittivity_33": {"linear": 21.8, "between fields of ±1 MV/cm": 23.0}}}, "monoclinic (P2₁/c)": {"orientation": "It has its long axis (when stress-free) along the film's normal and its twofold axis in the film's plane.", "mean_static_permittivity": {"r²SCAN+rVV10": 16.5, "r²SCAN": 16.9, "PBEsol": 17.4, "LDA": 16.7}, "static_permittivity_normal_to_the_film": {"r²SCAN+rVV10": 14.7, "r²SCAN": 14.9, "PBEsol": 15.2, "LDA": 14.6}, "static_permittivity's_principal_values": {"r²SCAN+rVV10": [14.2, 17.3, 18.1], "r²SCAN": [14.4, 17.8, 18.5], "PBEsol": [14.8, 18.2, 19.1], "LDA": [14.2, 17.4, 18.4]}, "mean_optical_permittivity": {"r²SCAN+rVV10": 4.59, "r²SCAN": 4.55, "PBEsol": 4.97, "LDA": 5.0}, "gap_eV": {"r²SCAN+rVV10": 4.41, "r²SCAN": 4.48, "PBEsol": 3.88, "LDA": 3.81, "HSE06": 5.51}, "lattice_constants_A": {"r²SCAN+rVV10": [5.086, 4.872, 5.387], "r²SCAN": [5.101, 4.884, 5.417], "PBEsol": [5.083, 4.872, 5.4], "LDA": [5.037, 4.833, 5.347]}, "what_explains_them_in_r²SCAN+rVV10": {"angles_deg": [82.5, 90.0, 90.0], "volume_per_cation_site_A3": 33.08, "density_g_per_cm3": 10.397, "by_element": {"Sr": {"coordination": 5.4, "bond_A": 2.375, "bader_charge_e": 1.58, "mean_born_charge_e": 2.71, "shift_against_O_pm_per_MV_per_cm": 0.59}, "Hf": {"coordination": 6.5, "bond_A": 2.097, "bader_charge_e": 2.7, "mean_born_charge_e": 5.13, "shift_against_O_pm_per_MV_per_cm": 0.4}, "O": {"coordination": 3.3, "bond_A": 2.098, "bader_charge_e": -1.36, "mean_born_charge_e": -2.57}}, "mean_stress_in_the_plane_GPa": -14.2, "vacancies'_and_guest_anions'_sites": [{"what": "anion vacancy", "bonded_sites": ["Hf", "Hf", "Sr"], "nearest_dopant_A": 2.0}], "effective_polar_frequency_per_cm": 361, "ions'_part_of_the_permittivity_33": {"linear": 10.3, "between fields of ±1 MV/cm": 10.3}}}}, "changes": {"from": "HfO2 with Sr on 3.12% of the cation sites and compensating vacancies on 1.56% of the O sites, as a (001) film at 0% biaxial strain", "the polar phase's static permittivity normal to the film": {"r²SCAN+rVV10": -0.7, "r²SCAN": -1.1, "PBEsol": -0.8, "LDA": -0.4, "methods_agree_on_the_sign": "yes"}, "the polar phase's e33, in C/m²": {"r²SCAN+rVV10": 0.77, "r²SCAN": 0.86, "PBEsol": 0.79, "LDA": 0.69, "methods_agree_on_the_sign": "yes"}, "the polar phase's d33 with its plane clamped, in pm/V": {"r²SCAN+rVV10": 2.14, "r²SCAN": 2.29, "PBEsol": 2.25, "LDA": 2.02, "methods_agree_on_the_sign": "yes"}, "the monoclinic phase's static permittivity normal to the film, with its long axis (when stress-free) along the film's normal and its twofold axis in the film's plane": {"r²SCAN+rVV10": -0.2, "r²SCAN": -0.4, "PBEsol": -0.4, "LDA": -0.1, "methods_agree_on_the_sign": "too close to tell"}}, "r²SCAN+rVV10_structure_of_the_polar_phase": {"cell_A": [[10.172, 0.0, 0.0], [0.0, 9.743, 0.0], [-0.026, 0.004, 10.344]], "fractional_positions": {"Sr": "0.0017 0.0220 0.9993", "Hf": "0.9801 0.9882 0.5037; 0.0137 0.7602 0.7539; 0.0145 0.7596 0.2516; 0.9833 0.4819 0.9987; 0.9807 0.4923 0.5024; 0.0169 0.2605 0.7419; 0.0112 0.2660 0.2687; 0.7666 0.9854 0.7481; 0.7667 0.9873 0.2492; 0.7387 0.7637 0.0015; 0.7315 0.7597 0.5004; 0.7664 0.4877 0.7510; 0.7655 0.4906 0.2479; 0.7283 0.2563 0.0009; 0.7282 0.2573 0.4990; 0.4799 0.9860 0.0007; 0.4803 0.9867 0.5005; 0.5177 0.7591 0.7511; 0.5165 0.7602 0.2504; 0.4888 0.4940 0.9987; 0.4818 0.4897 0.4979; 0.5188 0.2573 0.7473; 0.5152 0.2581 0.2497; 0.2643 0.9837 0.7529; 0.2632 0.9853 0.2540; 0.2299 0.7571 0.0013; 0.2298 0.7589 0.5015; 0.2674 0.4921 0.7465; 0.2646 0.4906 0.2446; 0.2525 0.2641 0.9881; 0.2354 0.2583 0.4967", "O": "0.8687 0.8509 0.8727; 0.8762 0.8460 0.6247; 0.8706 0.8506 0.3788; 0.8724 0.8402 0.1328; 0.9363 0.5798 0.8187; 0.8116 0.5851 0.5679; 0.9343 0.5830 0.3182; 0.8128 0.5789 0.0610; 0.8739 0.3380 0.8765; 0.8763 0.3502 0.6244; 0.8663 0.3522 0.3790; 0.8840 0.3439 0.1277; 0.9380 0.0809 0.7721; 0.8049 0.0790 0.5511; 0.9402 0.0824 0.3064; 0.8002 0.0907 0.0755; 0.6181 0.8979 0.8782; 0.6263 0.8974 0.6255; 0.6182 0.8969 0.3760; 0.6258 0.8999 0.1262; 0.6865 0.6623 0.8141; 0.5611 0.6631 0.5646; 0.6846 0.6614 0.3167; 0.5659 0.6642 0.0680; 0.6214 0.3978 0.8732; 0.6278 0.3979 0.6244; 0.6181 0.3980 0.3737; 0.6307 0.3956 0.1247; 0.6844 0.1595 0.8167; 0.5597 0.1615 0.5671; 0.6835 0.1630 0.3158; 0.5498 0.1654 0.0621; 0.3714 0.8476 0.8770; 0.3769 0.8497 0.6275; 0.3692 0.8480 0.3772; 0.3794 0.8511 0.1257; 0.4366 0.5867 0.8160; 0.3132 0.5854 0.5659; 0.4328 0.5841 0.3116; 0.3129 0.5802 0.0626; 0.3763 0.3545 0.8686; 0.3799 0.3494 0.6219; 0.3675 0.3516 0.3704; 0.3838 0.3540 0.1218; 0.4279 0.0899 0.8217; 0.3101 0.0847 0.5687; 0.4333 0.0851 0.3175; 0.2897 0.0823 0.0661; 0.1275 0.8859 0.8707; 0.1258 0.8985 0.6261; 0.1187 0.8978 0.3795; 0.1351 0.8818 0.1347; 0.1825 0.6558 0.8192; 0.0629 0.6618 0.5706; 0.1852 0.6594 0.3221; 0.0696 0.6439 0.0787; 0.1255 0.3950 0.8748; 0.1306 0.3964 0.6236; 0.1202 0.4027 0.3758; 0.1269 0.3555 0.1191; 0.1746 0.1538 0.8303; 0.0596 0.1704 0.5507; 0.1836 0.1626 0.3131"}}, "notes_on_the_results": {"doubts": ["The methods disagree widely on the polar phase's e33, in C/m²: from -0.77 to -0.41.", "In every method the tetragonal cell has distorted with the cell's own period, and only 26 to 44% of the Hf and Zr that could have eight bonds keep them. That can halve its permittivity."]}, "run_times": ["one phase's search with PET-MAD, and its r²SCAN+rVV10 relaxations in our DFT code, 6 runs (95 atoms): 542 to 3,605 s each on 4 vCPUs (AMD EPYC).", "one phase's r²SCAN+rVV10 relaxations in our DFT code as a clamped film, with starts and steps from PET-MAD, 2 runs (95 atoms): 211 to 404 s each on 4 vCPUs (AMD EPYC).", "one phase's r²SCAN+rVV10 relaxations in our DFT code as a clamped film, with starts and steps from PET-MAD (95 atoms): 267 s on 8 vCPUs (AMD EPYC).", "r²SCAN+rVV10 relaxations and responses to fields and strains, for 3 phases, in our DFT code (95 atoms): 4,650 s on 16 vCPUs (Intel Xeon 6975P-C).", "the phases relaxed again in r²SCAN, in our DFT code, with steps from PET-MAD (95 atoms): 1,018 s on 8 vCPUs (Intel Xeon).", "r²SCAN relaxations and responses to fields and strains, for 3 phases, in our DFT code (95 atoms): 1,589 s on 16 vCPUs (AMD EPYC 9R45).", "the phases relaxed again in PBEsol, in our DFT code, with steps from PET-MAD (95 atoms): 185 s on 8 vCPUs (AMD EPYC).", "PBEsol relaxations and responses to fields and strains, for 3 phases, in our DFT code (95 atoms): 2,224 s on 16 vCPUs (Intel Xeon 6975P-C).", "the phases relaxed again in LDA, in our DFT code, with steps from PET-MAD (95 atoms): 387 s on 8 vCPUs (AMD EPYC 9755).", "LDA relaxations and responses to fields and strains, for 3 phases, in our DFT code (95 atoms): 2,156 s on 16 vCPUs (AMD EPYC 9755).", "HSE06 single points in our DFT code, with a search for lower electronic states (95 atoms): 1,070 s on 16 vCPUs (AMD EPYC)."]}